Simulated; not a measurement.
{"formula": "Mo3S4", "space_group": "R-3", "property": "dilute substitutional solute", "of": {"solute": "Cu"}, "method": {"name": "r²SCAN supercell, relaxed in a fixed cell and corrected for its strain", "program": "dft", "known_error": "In pure non-magnetic metals, plain r²SCAN missed 22 measured heats of solution by 0.13 eV on average and up to 0.5, 32 changes of volume by 0.6 Å³ and up to 3.8, with transition metals' the worst, and 18 bindings with a vacancy by 0.07 eV and up to 0.2, and all three heats at saturation were 0.3 to 0.7 eV too high; no compound was checked."}, "notes": ["One atom of Cu took the place of one of S or Mo in a supercell of 56 atoms that repeats every 11.0 Å, and the atoms were relaxed in the fixed cell. Each of three unlike sites was calculated.", "An element's sites are numbered in the order in which the structure lists them."], "structure": {"cell": {"a": 9.243, "c": 10.955}, "sites": [["Mo", "18f", 0.0137, 0.1743, 0.3896], ["S", "6c", 0, 0, 0.2206], ["S", "18f", 0.019, 0.3785, 0.2476]], "relaxed_in": "r²SCAN", "starting_structure": "a measured one from the Crystallography Open Database"}, "values": {"replaces": "S", "site": ["S", "18f", 0.019, 0.3785, 0.2476], "heat_of_solution_from_its_element_eV": 1.61, "chemical_potential_of_the_replaced_atom_for_that_heat_from_its_element_eV": -1.47, "heat_of_solution_at_saturation_eV": 1.61, "change_of_volume_Å3_per_solute_atom": 2.6}, "ground_state": {"method": "r²SCAN", "program": "dft", "energy_above_hull_meV_per_atom": 51, "magnetic_order": "none"}, "notes_on_the_results": {"notes": ["Its heat of solution on S2 is 1.61 eV, counted from fcc Cu (space group Fm-3m). By these energies the host lies above a mixture of other phases, and so can't grow in equilibrium. The conditions that those would set stand in for its growth, with a chemical potential, counted from the element at 0 K, of −1.47 eV for S. The heat would be 1.68 eV on S1 and 1.85 eV on Mo. None of the compounds of Cu that were calculated would form first in that growth, so the heat at saturation is the same. The higher the heat at saturation, the less dissolves. The host lies 51 meV per atom above its competing phases of other formulas, and is taken as level with them for the chemical potentials, which is a convention: setting them by the host and some of those phases could move a heat by many times that much.", "With the Cu on S2, relaxing moves the nearest atoms: 4 Mo by between 0.10 Å inwards and 0.09 Å outwards. The Cu ends 0.71 Å off the site, and as nearest neighbours has 1 S at 2.45 Å and 3 Mo at 2.69 to 2.79 Å. By the cell's stress and the host's bulk modulus, each atom of Cu would swell the crystal by 2.6 Å³, or 14% of a mean atom's volume. One Mo lies 6.5 Å away, about as far as the supercell reaches, yet its bond to one Mo, which is 5.7 Å from the defect, goes from 2.87 to 2.76 Å. So the distortion may be that of the defect and its copies together, and a lone one's may differ. The Cu has next to no moment.", "On S1 the Cu would change the volume by −1.3 Å³, and has 3 Mo at 2.68 Å and 3 S at 3.20 Å. On Mo it would change the volume by +1.7 Å³, and has 5 S at 2.35 to 2.48 Å and 4 Mo at 2.75 to 2.91 Å.", "No site between the atoms was calculated. Each cell was relaxed again after the Cu had been pushed 0.3 Å off its place, so that no symmetry could hold it. That gained no more than 0.02 eV. A lower form may still have been missed. Zero-point motion and the entropy of vibrations are left out."]}, "run_times": {"this_property": ["Choice of a supercell: 3 s on 16 vCPUs (AMD EPYC).", "r²SCAN single point, 9 runs: from 13 s (14 atoms, 640 k-points) to 4.9 min (56 atoms, 160 k-points) on 16 vCPUs, summing to 19 min.", "r²SCAN relaxation in a fixed cell, 9 runs (56 atoms, 3×3×3 k-mesh): from 42 s (7 steps) to 4.4 min (20 steps) on 16 vCPUs (AMD EPYC), summing to 17 min.", "Together these used 9.6 vCPU-hours.", "Its runs, timed or not, include those on the perfect crystal, but not any shared ones behind its elements' energies and its competing phases."]}}